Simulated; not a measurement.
{"formula": "Ni15PtGe4", "space_group": "P4/mmm", "property": "magnetocrystalline anisotropy and orbital moments", "method": {"name": "r²SCAN with spin–orbit coupling, in the projected form, by second variation, summed by tetrahedra, without the spins' canting", "program": "dft", "known_error": "On 20 ferromagnetic metals in our tests, given their measured structures and orders, it had the measured easy direction for 16 and the anisotropy constant within a factor of two for 10, but another order can reverse its sign. r²SCAN has no unique form for spins that can tilt. On 60 random magnets with small cells, in the DFT code but with smearing, older PAW data and coarser k-meshes, the spin–orbit part in its multicollinear form, which we trust less, differed from the projected form's by a median of 21%, and had the other sign for 6."}, "notes": ["With so heavy an element, second variation can be a third off a self-consistent result.", "The anisotropy is for 0 K, and includes the dipolar energy. We haven't tested the orbital moments against measurements.", "An element's sites are numbered as they come in the structure.", "The remaining notes are on the crystal's structure and ground state.", "r²SCAN can give a metal moments that are too large, or that the real one lacks, and can choose the wrong order."], "caution": "The crystal's structure or ground state is in some doubt; see the notes after the results.", "values": {"anisotropy_constant_MJ_per_m3": -4.71, "anisotropy_energy_meV_per_magnetic_atom": -0.82, "easy_plane_at_right_angles_to": "c", "direction_is_clear_of_the_k_point_error": true, "field_that_turns_it_out_of_the_plane_T": 53, "spin_magnetisation_T": 0.22, "orbital_moments_μB": {"spins along c": {"Ni1": -0.018, "Ni2": 0.009, "Ni3": 0.017, "Ni4": 0.002, "Ni5": 0.033, "Ni6": 0.003, "Pt": 0.14}, "spins along a": {"Ni1": 0.033, "Ni2": 0.005, "Ni3": 0.028, "Ni4": 0.008, "Ni5": 0.009, "Ni6": 0.004, "Pt": 0.18}}}, "structure": {"cell": {"a": 3.558, "c": 17.718}, "sites": [["Ni", "1a", 0, 0, 0], ["Ni", "2e", 0, 0.5, 0.5], ["Ni", "2g", 0, 0, 0.2035], ["Ni", "2g", 0, 0, 0.401], ["Ni", "4i", 0, 0.5, 0.1041], ["Ni", "4i", 0, 0.5, 0.3018], ["Pt", "1c", 0.5, 0.5, 0], ["Ge", "2h", 0.5, 0.5, 0.2026], ["Ge", "2h", 0.5, 0.5, 0.401]], "relaxed_in": "r²SCAN", "starting_structure": "a calculated one from the Alexandria database"}, "ground_state": {"method": "r²SCAN", "program": "dft", "energy_above_hull_meV_per_atom": 27, "magnetic_order": "ferromagnetic", "kind_of_order_is_decided_in_this_method": false}, "notes_on_the_results": {"notes": ["Spin–orbit coupling is added to the collinear state by second variation. In r²SCAN the spin moments within atomic spheres are Ni1 0.66, Ni2 0.12, Ni3 0.34, Ni4 0.12, Ni5 0.58, Ni6 0.07, Pt 0.35 μB. The magnetic atoms are taken to be those of Ni1, Ni3, Ni5 and Pt.", "The spins lie in the plane at right angles to c. Along c they cost 0.82 meV per magnetic atom more, so K = −4.71 MJ/m³, to within about 0.18 from the k-points and how they are summed.", "In meV per magnetic atom, the energy along a less that along c is made of −0.76 from spin–orbit coupling in second variation with smearing, −0.06 from removing the smearing and +0.00 from the dipolar fields between the atoms (without a sample's shape). Half the change in each element's spin–orbit energy is Ni +0.12, Pt −0.87, Ge +0.00. That splits what two elements cause together equally between them, and would add up to the first part if second order were exact.", "Orbital moments are means over a site's atoms, projected on orthogonalised (Löwdin) atomic orbitals, in second variation, and positive where parallel to the atom's spin.", "As a magnet it has no easy axis, and so no magnetic hardness.", "The dipolar part is summed over the spin density of the run without spin–orbit coupling. It leaves out each atom's field on itself, taking an atom to be all the points that lie nearest to it.", "In its projected form, r²SCAN sees the spin density only along the direction that is being tested, so a tilt of the spins away from that direction has no exchange field. Symmetry lets the spins cant when they lie along some of these directions. The projected form leaves out the energy of that canting, which can exceed the whole anisotropy, and reverse its sign.", "The finest k-mesh has 2,904 points. The directions' energies are summed on it by tetrahedra, which have no smearing but converge more slowly with the k-mesh. The density, the spin and orbital moments and the elements' shares have a Gaussian smearing of 0.1 eV. The PAW data and the cutoff, of 627 eV, are the defaults of the DFT code.", "The remaining notes are on the crystal's structure and ground state.", "The magnetic order is undecided, since the lowest states are too close to rank with confidence."]}, "run_times": {"this_property": ["r²SCAN single point (20 atoms, 363 k-points, spin-polarised): 3.5 min on 8 vCPUs (Intel Xeon).", "NumPy and SciPy, dipolar sum over the spin density: 20 s on 8 vCPUs (Intel Xeon).", "r²SCAN single point with force-theorem magnetic anisotropy, continued from the converged state (20 atoms, 363 k-points, 2,904-point k-mesh for the non-self-consistent bands, spin-polarised): 31 min on 8 vCPUs (Intel Xeon).", "Together these used 4.6 vCPU-hours."]}}